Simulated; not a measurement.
{"material": "amorphous In₅₄Sn₄₀Si₆ oxide", "nominal_atomic_percent": {"In": 19.78, "O": 63.37, "Si": 2.2, "Sn": 14.65}, "how_its_cells_were_made": "The learned potential PET-MAD-S 1.6 cooled 6 melts of about 101 atoms (starting temperature 3300 to 4000 K) at 73 to 88 K/ps, with its pressure corrected to DFT's, to 45% of their starting temperature, and then to 300 K in a few ps. VASP, in r²SCAN+rVV10 without spin, then relaxed each glass's atoms and volume at 0 K. Springs kept the hot anions from pairing. So fast a quench leaves more disorder than a real glass has, and the composition may really crystallise or unmix.", "cell": "Number 4 of 6. One cell's values scatter about the glass's.", "atoms_in_the_cell": {"In": 20, "O": 64, "Si": 2, "Sn": 15}, "structure": {"method": "A learned potential's quench, last relaxed in r²SCAN+rVV10 by our DFT code.", "cubic_cell_side_angstrom": 10.898, "positions_angstrom": {"In": [[8.2, 5.77, 10.11], [1.85, 1.33, 0.38], [4.94, 9.73, 1.02], [6.16, 1.68, 6.6], [6.9, 8.27, 4.76], [0.64, 7.1, 10.29], [8.95, 2.58, 9.47], [5.02, 8.05, 9.23], [10.21, 0.01, 2.8], [0.15, 5.37, 7.43], [9.16, 5.52, 4.69], [8.92, 10.89, 6.43], [1.31, 6.06, 4.0], [1.83, 8.92, 2.34], [5.14, 3.65, 9.32], [9.08, 7.7, 2.03], [8.69, 7.98, 7.78], [10.29, 2.52, 5.02], [5.58, 4.68, 3.92], [1.88, 0.58, 5.47]], "O": [[2.07, 8.84, 6.02], [4.99, 9.12, 5.02], [6.09, 1.96, 10.24], [8.48, 0.9, 10.72], [2.19, 4.75, 7.9], [0.1, 7.9, 3.11], [9.81, 6.5, 8.83], [1.92, 2.6, 6.43], [5.58, 0.04, 8.0], [9.23, 9.62, 1.34], [9.35, 9.94, 4.51], [7.62, 9.22, 6.5], [10.48, 3.49, 8.35], [0.71, 10.66, 1.15], [3.29, 1.82, 1.99], [7.14, 4.32, 8.8], [4.44, 2.37, 7.73], [3.69, 6.27, 9.71], [3.94, 0.49, 10.83], [6.44, 0.76, 4.68], [5.83, 0.41, 2.11], [4.31, 3.95, 0.3], [3.86, 0.89, 5.26], [2.81, 5.7, 5.59], [10.76, 1.05, 6.5], [10.59, 4.97, 3.05], [9.1, 4.02, 0.07], [10.63, 4.38, 5.66], [8.33, 7.18, 3.83], [1.6, 7.05, 8.31], [6.77, 6.99, 8.63], [2.15, 7.51, 0.84], [1.03, 10.21, 4.0], [1.07, 1.92, 3.98], [0.86, 2.85, 1.44], [6.15, 9.51, 10.28], [1.37, 5.15, 10.78], [2.77, 7.54, 3.68], [5.83, 3.78, 5.99], [4.85, 7.6, 0.54], [4.55, 5.04, 7.78], [7.9, 1.33, 8.0], [10.5, 9.18, 7.02], [7.35, 6.66, 0.93], [6.25, 8.4, 2.58], [9.32, 1.85, 3.03], [3.34, 9.41, 9.04], [7.68, 4.24, 4.0], [8.66, 9.68, 9.1], [3.75, 3.55, 4.35], [3.94, 7.37, 7.44], [0.48, 9.11, 9.71], [8.34, 2.0, 5.57], [5.08, 5.88, 2.28], [9.97, 6.47, 0.63], [2.38, 5.01, 2.44], [8.25, 6.16, 6.52], [10.87, 1.14, 9.68], [2.48, 2.08, 9.43], [6.03, 3.01, 2.55], [2.04, 0.2, 7.65], [5.64, 6.48, 5.34], [10.89, 6.81, 5.58], [3.57, 9.98, 2.52]], "Si": [[3.09, 6.11, 8.2], [5.96, 7.1, 1.65]], "Sn": [[3.78, 0.54, 8.77], [0.92, 2.01, 8.09], [3.25, 5.77, 0.76], [10.0, 10.38, 10.51], [6.48, 5.49, 7.1], [7.5, 2.23, 3.7], [2.26, 3.12, 3.01], [4.79, 10.8, 3.88], [0.05, 8.74, 5.05], [1.57, 9.1, 7.98], [5.06, 2.04, 1.09], [3.48, 3.82, 6.36], [3.72, 7.58, 5.42], [7.07, 0.13, 9.44], [10.76, 4.55, 1.1]]}}, "density": {"method": "The volume that VASP's r²SCAN+rVV10 gave after the learned potential's quench.", "known_error": "It was 4% from the measured density (root mean square) in 45 oxide glasses and dense films.", "g_per_cm3": 6.62}, "thermal_conductivity": {"method": "Calculated by the harmonic theory of Allen and Feldman, in r²SCAN+rVV10 without spin, by our plane-wave PAW DFT code. That relaxed the cell's atoms again at its volume, to 0.003 eV/Å, and found its force constants by perturbation theory, at 500 eV and Γ. They were interpolated to 4×4×4 wavevectors, with the long-ranged forces of the Born charges. A mode's diffusivity sums its couplings to the others by the heat flux, and we gave that sum's delta function a Gaussian's standard deviation of 1.1 meV, which is four spacings of the lower half of the modes. The modes have Bose–Einstein statistics, and the structure is frozen at every temperature. Anharmonicity, the long free paths of sound waves, any electrons' heat and a film's interfaces are left out.", "known_error": "It usually reads low, and it failed its check on films. For about 55 bulk oxide glasses at room temperature, it gave a median 0.8 of the measured value, and 0.65 to 1.1 for eight in ten. About a quarter of those were measured as diffusivities, which we multiplied by our own heat capacities. For 19 oxide and nitride films the median was 0.8 too, but that range was 0.5 to 1.6, and it predicted the changes between one laboratory's films no better than assuming none. In–Zn and In–Ga–Zn oxides read 0.45 to 0.75, and no oxide of Hf or Zr could be checked. Other temperatures are nearly unchecked, and the cold values can be much lower still, as Si₃N₄'s was at 100 K.", "at_300_k_w_per_m_k": 0.773, "along_x_y_and_z_at_300_k_w_per_m_k": [0.73, 0.771, 0.817], "by_temperature_w_per_m_k": {"100 K": 0.424, "150 K": 0.564, "200 K": 0.66, "250 K": 0.727, "300 K": 0.773, "400 K": 0.828, "500 K": 0.858, "600 K": 0.876}}, "dielectric_response": {"method": "Perturbation theory in r²SCAN+rVV10 by our DFT code, on a shifted 2×2×2 mesh, with the ions' part from the harmonic modes at Γ. One soft mode can dominate that part in a cell.", "known_error": "These weren't themselves checked against measurements. In 356 oxide cells both constants were a median 2% above those of a method in VASP, whose static constant erred by about 25% against measured oxides. That one was 1.6 to 1.8 times too high for five of nine films with much La or Zr, and only 0.4 to 0.6 of the four highest measured constants, those of Nb₂O₅, SrTa₂O₆, LaLuO₃ and a bismuth borate.", "electronic_dielectric_constant": 4.3, "static_dielectric_constant": 16.5, "mean_born_charges_e": {"In": 3.34, "O": -2.1, "Si": 3.46, "Sn": 4.05}}, "run_times": ["r²SCAN+rVV10 relaxation, perturbation theory with a field and Allen–Feldman sums in our DFT code (101 atoms): 762 s on 16 vCPUs (AMD EPYC)."]}